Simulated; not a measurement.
{"formula": "K4ThMo4O16", "space_group": "I4_1/a", "property": "surface energy and band edges", "of": {"face": "(0 0 1)", "termination": "2 O, with 2 O at 0.44 Å and 4 O at 0.61 Å beneath it as cut"}, "method": {"name": "r²SCAN on a slab, with HSE06 for the band edges that are marked so", "program": "dft", "known_error": "In our tests on ten faces, ionisation energies were on average 0.4 eV off in HSE06 and 0.8 in r²SCAN, and up to 1.1 and 1.7 too low (MgO), and seven faces' affinities 0.3 and 0.4 eV off on average, and up to 0.9 and 1.2; the surface energy is untested."}, "notes": ["The band edges are the crystal's own, and leave out the face's states in the gap.", "The cut breaks 8.8 K–O (2.69 to 2.96 Å) and 2.9 Th–O (2.40 Å) bonds per nm², for the two new faces together.", "The slab is bare and stoichiometric. A learned potential (PET-OMat) chose its cut and starting positions, from which r²SCAN relaxed it, with its middle held. A reconstruction may have been missed.", "The values leave out spin–orbit coupling.", "The remaining notes are on the crystal's structure and ground state.", "In a wide-gap oxide of Ti, V, Nb, Ta, Mo or W, the gap in r²SCAN is typically 0 to 15% below the measured edge of absorption, by our tests."], "structure": {"origin_choice": 2, "cell": {"a": 11.659, "c": 13.061}, "sites": [["K", "16f", 0.097, 0.0121, 0.3563], ["Th", "4a", 0, 0.25, 0.125], ["Mo", "16f", 0.0904, 0.0712, 0.8846], ["O", "16f", 0.0344, 0.4033, 0.8161], ["O", "16f", 0.0705, 0.3572, 0.2682], ["O", "16f", 0.0899, 0.4275, 0.0632], ["O", "16f", 0.1588, 0.4565, 0.448]], "relaxed_in": "r²SCAN", "starting_structure": "a measured one from the Crystallography Open Database", "slab": {"atoms": 150, "thickness_A": 19.6, "surface_cell": {"a": 11.66, "b": 11.66, "gamma": 90.0}}}, "values": {"surface_energy_J_per_m2": 0.39, "ionisation_energy_eV": 7.66, "electron_affinity_eV": 3.18, "ionisation_energy_hse06_eV": 8.43, "electron_affinity_hse06_eV": 2.87, "gap_at_face_eV": 4.14, "filled_surface_states_above_valence_top_eV": 0.34, "tensile_surface_stress_averaged_over_directions_N_per_m": 0.0, "outer_atoms_move_out_from_slab_middle_A": {"O": -0.01}}, "ground_state": {"method": "r²SCAN", "program": "dft", "energy_above_hull_meV_per_atom": 0, "magnetic_order": "none"}, "run_times": {"this_property": ["The learned potential PET-OMat, first guess at the structure, which DFT may not use (50 atoms): 10 s on 4 vCPUs (AMD EPYC).", "The learned potential PET-OMat, screening and relaxations of candidate slabs, 4 runs: from 3.5 min (at most 128 atoms, 1 face) to 24 min (at most 200 atoms, 10 faces) on 16 vCPUs (Intel Xeon), summing to 37 min.", "r²SCAN relaxation in a fixed cell, 6 runs (4 k-points, cell with vacuum): from 44 s (100 atoms, 8 steps) to 1.7 min (150 atoms, 7 steps) on 16 vCPUs (AMD EPYC), summing to 7.4 min.", "r²SCAN single point, 10 runs: from 14 s (50 atoms, 20 k-points) to 97 s (100 atoms, 4 k-points, cell with vacuum) on 16 vCPUs, summing to 8.0 min.", "r²SCAN single point, 2 runs (50 atoms): 51 s (16 k-points) and 63 s (12 k-points) on 4 vCPUs (Intel Xeon).", "r²SCAN single point with band energies, 3 runs (150 atoms, 4 k-points, cell with vacuum): from 2.5 min (bands at 12 k-points) to 2.5 min (bands at 14 k-points) on 16 vCPUs (AMD EPYC), summing to 7.4 min.", "r²SCAN single point with band energies (50 atoms, 2×2×2 k-mesh, bands at 1 k-point): 37 s on 4 vCPUs (Intel Xeon).", "HSE06 single point with band energies (50 atoms, 2×2×2 k-mesh, bands at 1 k-point): 25 s on 32 vCPUs (Intel Xeon).", "HSE06 single point, 3 runs (100 atoms, cell with vacuum): from 2.7 min (2 k-points) to 6.5 min (4 k-points) on 16 vCPUs, summing to 14 min.", "Together these used 20 vCPU-hours.", "These runs were for 3 cuts of its faces together."]}}